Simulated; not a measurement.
{"formula": "Ca2Ni5Ga4", "space_group": "Fmmm", "property": "plasma frequency and Fermi velocity", "method": {"name": "r²SCAN", "program": "The DFT code and BoltzTraP2 26.3.1", "known_error": "In our tests on 28 metals, its plasma frequencies missed the measured ones by 13% in the median and were mostly too high, most of all in the magnets Fe and FeSn, at 1.7 and 2.6 times the measured."}, "notes": ["BoltzTraP2 interpolated the bands from 1513 irreducible k-points. The sums over the Fermi surface are at 300 K, without spin–orbit coupling. The plasma frequency is Drude's, unscreened. All electrons are taken to have one mean free path λ, which isn't calculated. Correlations that make electrons heavier are left out."], "structure": {"cell": {"a": 5.308, "b": 9.195, "c": 14.418}, "sites": [["Ca", "8i", 0, 0, 0.3688], ["Ni", "4a", 0, 0, 0], ["Ni", "8e", 0.25, 0.25, 0], ["Ni", "8f", 0.25, 0.25, 0.25], ["Ga", "16m", 0, 0.162, 0.128]], "relaxed_in": "r²SCAN", "starting_structure": "a calculated one from the Alexandria database"}, "values": {"plasma_frequency_eV": 3.42, "rms_fermi_velocity_1e5_m_per_s": 4.04, "resistivity_times_mean_free_path_1e-16_ohm_m2": 19.0, "lowest_plasma_frequency_eV": 2.33, "highest_plasma_frequency_eV": 4.72, "resistivity_times_mean_free_path_along_best_axis_1e-16_ohm_m2": 10.9, "resistivity_times_mean_free_path_along_worst_axis_1e-16_ohm_m2": 34.0}, "ground_state": {"method": "r²SCAN", "program": "dft", "energy_above_hull_meV_per_atom": 46, "magnetic_order": "none"}, "notes_on_the_results": {"notes": ["The plasma frequency is 4.72 eV along c, 2.70 along a and 2.33 along b, with a root mean square of 3.42. On their own k-mesh, these sums have 0.44 states per eV and atom at the Fermi level.", "The resistivity times λ is 10.9 × 10⁻¹⁶ Ω m² along c, 27.0 along a and 34.0 along b, with a harmonic mean of 19.0."]}, "run_times": {"this_property": ["r²SCAN single point with band energies, 8 runs (11 atoms, 240 k-points): from 13 s (bands at 90 k-points) to 27 s (bands at 756 k-points) on 16 vCPUs (AMD EPYC), summing to 2.9 min.", "BoltzTraP2, band interpolation and Boltzmann transport, 4 runs (11 atoms, 7 bands): from 6 s (90 irreducible k-points) to 16 s (1,513 irreducible k-points) on 4 vCPUs (AMD EPYC), summing to 35 s.", "Together these used 49 vCPU-minutes."]}}